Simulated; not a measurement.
{"formula": "Ba4OF6", "space_group": "P6_3mc", "property": "Bader charges", "method": {"name": "r²SCAN, with Bader's analysis of the density", "program": "our DFT code", "known_error": "In our tests on over 100 crystals, our DFT code's and VASP's mean charges of an element differed by 0.01 e in the median, and by about 0.3 e at most, in perchlorates, where our DFT code's match a calculation with all the electrons."}, "notes": ["A Bader charge is not an oxidation state: in a salt it's usually smaller, and in an alloy it also counts how the atoms share the space.", "Our own script averages the atoms' charges, and gives any maximum of the density on a bond between two like atoms of a non-metal or metalloid to those atoms.", "The remaining notes are on the crystal's structure and ground state.", "The gap of a halide in r²SCAN is typically 25 to 35% too narrow, by our tests."], "caution": "The crystal's structure or ground state is in some doubt; see the notes after the results.", "structure": {"cell": {"a": 8.822, "c": 6.568}, "sites": [["Ba", "2b", "1/3", "2/3", 0], ["Ba", "6c", 0.1836, 0.8164, 0.4858], ["O", "2b", "1/3", "2/3", 0.3734], ["F", "6c", 0.1502, 0.8498, 0.079], ["F", "6c", 0.4677, 0.5323, 0.7436]], "relaxed_in": "r²SCAN", "starting_structure": "a calculated one from the Alexandria database"}, "values": {"mean_charges_e": {"Ba": 1.65, "O": -1.4, "F": -0.86}, "mean_basin_volumes_Å3": {"Ba": 25.2, "O": 14.7, "F": 16.8}}, "ground_state": {"method": "r²SCAN", "program": "our DFT code", "energy_above_hull_meV_per_atom": 55, "magnetic_order": "none"}, "notes_on_the_results": {"notes": ["The basins leave out 2% of the cell, where the density is under 0.001 electrons per bohr³.", "The remaining notes are on the crystal's structure and ground state.", "Another structure of this formula, one from the Materials Project in space group P4_2/nmc, lies 30 meV per atom below the crystal."]}, "run_times": {"this_property": ["Our DFT code, r²SCAN single point with Bader charges (22 atoms, 150 k-points): 42 s on 4 vCPUs (AMD EPYC)."]}}